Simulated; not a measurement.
{"formula": "SrMn7O12", "space_group": "Im-3", "property": "relaxed structure and formation energy", "method": {"name": "r²SCAN", "program": "dft", "known_error": "On oxides and halides in our tests, it missed measured formation enthalpies by 0.07 eV per atom and volumes by 1% on average. Its competing phases and elements may have used any of our builds. Put on one zero, their energies agreed within 0.13 meV per atom in nine of ten, but about one magnetic run in fifty ended in another state."}, "notes": ["A learned potential took the relaxation's first steps, and DFT finished it. No distortion of lower symmetry was looked for, except any that an order of spins or orbitals brings, so the crystal may be unstable against one.", "The hull is built from a list of measured and predicted phases of these elements, in the same method. Most of those were relaxed by a learned potential and then loosely by DFT, which in a few left the potential's cell as it was.", "In our tests the cohesive energies of 22 transition metals missed by 0.4 eV per atom on average, and a compound carries its elements' errors in proportion.", "The states at the Fermi level are averaged over about 0.1 eV.", "A label such as Mn1 counts that element's sites, in the structure's order.", "The formation energy is relative to fcc Sr (ferromagnetic in r²SCAN, unlike the real metal; the moments lower that metal by about 8 meV per Sr atom), antiferromagnetic δ-Mn (lower in r²SCAN than its usual form) and O₂ molecules.", "Without a U, r²SCAN can turn an insulating oxide or halide with moments into a metal.", "r²SCAN can give a metal moments that are too large, or that the real one lacks, and can choose the wrong order.", "r²SCAN's large moments on Mn made several metals' volumes over 5% too large in our tests."], "caution": "Some of these results are doubtful; see the notes after them.", "values": {"formation_energy_eV_per_atom": -2.229, "energy_above_hull_meV_per_atom": 0, "cohesive_energy_eV_per_atom": 5.15, "band_gap_eV": 0.0, "states_at_fermi_level_per_eV_per_atom": 0.13, "unenhanced_sommerfeld_coefficient_mJ_per_K2_per_mol_of_atoms": 0.31, "density_g_per_cm3": 5.45, "volume_Å3_per_atom": 10.11, "magnetic_order": "ferromagnetic", "kind_of_order_is_decided_in_this_method": true, "net_moment_μB_per_formula_unit": 27.0, "dimensions_of_bonding": 3, "is_polar": false, "nearest_neighbours_Å": {"Mn–O": 1.93, "Sr–O": 2.66}, "neighbours": {"Sr": "12 O at 2.66 Å [SrO₁₂ icosahedron]", "Mn1": "8 O (4 at 1.93 and 4 at 2.75 Å) [MnO₄ square]", "Mn2": "6 O at 1.97 Å [MnO₆ octahedron]", "O": "4 Mn (1 at 1.93, 2 at 1.97 and 1 at 2.75 Å) and 1 Sr at 2.66 Å"}, "shortest_distances_of_other_pairs_Å": {"Sr–Mn": 3.2, "Mn–Mn": 3.2}, "lowest_mixture_of_other_formulas": [{"formula": "Mn3O4", "space_group": "I4_1/amd", "share_of_atoms": 0.45, "formation_energy_eV_per_atom": -2.083}, {"formula": "SrMn6O12", "space_group": "C2/m", "share_of_atoms": 0.407, "formation_energy_eV_per_atom": -2.218, "structure_is_by_analogy": true}, {"formula": "SrMnO3", "space_group": "P6_3/mmc", "share_of_atoms": 0.143, "formation_energy_eV_per_atom": -2.628, "structure_is_from": "the Materials Project"}], "energy_above_that_mixture_meV_per_atom": -13}, "structure": {"cell": {"a": 7.395}, "sites": [["Sr", "2a", 0, 0, 0], ["Mn", "6b", 0, 0.5, 0.5], ["Mn", "8c", 0.25, 0.25, 0.25], ["O", "24g", 0, 0.1799, 0.3116]], "relaxed_in": "r²SCAN", "before_relaxation": {"source": "a calculated one from the Materials Project", "space_group": "Im-3", "cell": {"a": 7.399}, "sites": [["Sr", "2a", 0, 0, 0], ["Mn", "6b", 0, 0.5, 0.5], ["Mn", "8c", 0.25, 0.25, 0.25], ["O", "24g", 0, 0.1805, 0.3115]]}}, "notes_on_the_results": {"notes": ["Through its 12 O, Sr shares faces with 8 Mn, edges with 6 Mn, and corners with 12 Mn. Through its 8 O, Mn1 shares edges with 2 Sr and 12 Mn, and corners with 4 Sr. Through its 6 O, Mn2 shares faces with 2 Sr, edges with 6 Mn, and corners with 6 Mn (Mn–O–Mn 139°).", "No other structure of this formula was found to lie lower.", "The relaxed crystal is itself among the listed phases, one from the Materials Project, and the Materials Project or the COD lists a sample in its space group.", "The Mn ions lie on a symmetry axis and, by a rough count from the net moment, may have their d level partly filled, and no run started from a Jahn–Teller distortion that alternates from ion to ion. So r²SCAN could have missed a gap that needs such a distortion, or an order of the orbitals or charges.", "Its Fermi level lies about 0.9 eV above a gap of about 0.3 eV, with 3 electrons between them for every 20 atoms."]}, "run_times": {"relaxation_and_ground_state": ["r²SCAN single point, 4 runs (20 atoms, spin-polarised): from 14 s (5×5×5 k-mesh, light settings) to 19 s (4×4×4 k-mesh) on 4 vCPUs (AMD EPYC), summing to 65 s.", "r²SCAN single point, 9 runs (spin-polarised): from 6 s (20 atoms, 5×5×5 k-mesh, light settings) to 28 s (40 atoms, 108 k-points, light settings) on 16 vCPUs (AMD EPYC), summing to 2.6 min.", "r²SCAN relaxation, 3 runs (20 atoms, spin-polarised): from 13 s (6×6×6 k-mesh, 5 steps) to 35 s (500 k-points, 4 steps) on 16 vCPUs (AMD EPYC), summing to 67 s.", "r²SCAN single point with band energies, 2 runs (20 atoms, 8×8×8 k-mesh, spin-polarised): 10 s (bands at 4 k-points) and 21 s (bands at 64 k-points) on 16 vCPUs (AMD EPYC).", "Together these used 72 vCPU-minutes."]}}